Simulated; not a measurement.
{"reaction": "[Rh(CO)4]2 → 2 Rh(CO)4", "what": "Splitting the dimer of tetracarbonylrhodium, in the gas", "ligands": {"CO": "carbonyl"}, "about": "Each species is calculated as one uncharged molecule in vacuum, in its lowest form found, whatever its form in a real solid, liquid or vapour. Molecules are chosen to fill series, and some have never been made.", "series": ["Splitting the dimer of M(CO)4, in the gas"], "method": {"program": "The DFT code, in Gaussian basis sets, with all electrons and scalar relativity (X2C).", "structures": "Shapes, conformers and spins were searched with the learned potential OrbMol-v2. The lowest few of each spin were then relaxed in PBE0-D3(BJ), which also gave the harmonic vibrations. That used x2c-TZVPPall on C and H, and the energies' basis on other atoms.", "energies": "Single points on those structures, each with a search for lower electronic states, in x2c-TZVPPall (quadruple zeta from K on) with added diffuse functions, and with no counterpoise correction. Open shells are unrestricted, and so is a singlet where that lowers it. Each species has the spin that is lowest in ωB97M-V, which is the main method. ωB97M(2) is a double hybrid. Its second-order term can fail badly for a partly filled d shell, above all in the first row.", "CCSD(T)": "On restricted Hartree–Fock orbitals, in x2c-TZVPPall, plus MP2's change on going to x2c-QZVPPall with added diffuse functions. Hf to Hg instead have cc-pwCVTZ-PP and cc-pwCVQZ-PP, with core potentials. The valence is correlated, with any shells just under it, and the rest is frozen. It isn't extrapolated to a complete basis.", "thermal_terms": "An ideal gas at 1 bar, of rigid rotors with PBE0-D3(BJ)'s unscaled harmonic vibrations. The entropy of modes under about 100 cm⁻¹ is damped by Grimme's formula. Only one conformer counts, so entropies and free energies of floppy molecules are rough. All the methods share these terms, and the spin–orbit shift.", "charges_and_bond_orders": "Intrinsic charges and spin populations come from the DFT code's own form of intrinsic atomic orbitals, and bond orders are Wiberg–Mayer indices in similar orbitals.", "spin_orbit_coupling": "Its shift is that of self-consistent two-component PBE0, in a triple-zeta basis with spin–orbit core potentials on heavy atoms. A light degenerate radical has its first-order lowering instead, and a free F, Cl or Br atom has its hydride's shift plus that lowering (an atom's from the DFT code's built-in PBE atom)."}, "check_against_measurements": "This reaction counts as unchecked, as the check had too few cases like it. On 20 measured enthalpies of splitting dimers (halides of Li, Na, K, Al, Ga, In, Sn and Fe, and Al2Me6), ωB97M-V is off by a mean of 5 kJ/mol (3.1%), and passes the marks that were set beforehand.", "check_of_the_search": "Of 139 random reactions that were searched again, with 2.5 times the effort and other random starts, 0 of 263 species and 2 of 32 saddles came out over 4 kJ/mol lower. The largest fall in a barrier was 41 kJ/mol (13%). The reaction enthalpies moved by a mean of 0.1 kJ/mol (0.04%). That leaves out 1 whose repeat hadn't ended.", "doubts": ["Some of these results are doubtful; see the notes after them."], "products_less_reactants": {"enthalpy_at_298_K_kJ_per_mol": {"ωB97M-V": 156.7, "PBE0-D3(BJ)": 156.6, "r²SCAN-D4": 161.1, "ωB97M(2)": 197.5, "CCSD(T)": 182.0}, "agreement": "The 5 values agree on its sign. They span 41 kJ/mol, or 26% of ωB97M-V's.", "its_parts_kJ_per_mol": {"ωB97M-V electronic energy": 164.1, "spin–orbit shift": 0.1, "PBE0-D3(BJ) zero-point energy": -6.4, "heating to 298 K": -1.1}, "PBE0-D3(BJ)_entropy_at_298_K_J_per_mol_K": 198, "ωB97M-V_Gibbs_energy_at_1_bar_kJ_per_mol": {"298 K": 98, "500 K": 54, "700 K": 12}, "D3(BJ)_dispersion's_part_of_PBE0's_value_kJ_per_mol": 31.6}, "ceilings_on_the_rate": {"method": "A rough ceiling, as no path was searched: the equilibrium constant, times the rate at which the two products would rejoin if every collision of hard spheres 5 Å across did so, and at most kT/h. A barrier to rejoining, a change of spin or the need to line up makes the real rate lower, perhaps by powers of ten. It's the forward rate alone, in the high-pressure limit, so a small molecule at a reactor's pressure can be far slower, and a surface far faster. The rates aren't checked against measurements, and an error of 10 kJ/mol changes one 8-fold at 300 °C. The methods share their entropies, whose error can be tenfold too, and isn't in the spread.", "200 °C": {"log10_of_the_rate_per_s": {"ωB97M-V": 2.6, "PBE0-D3(BJ)": 2.6, "r²SCAN-D4": 2.1, "ωB97M(2)": -1.9, "CCSD(T)": -0.2}, "spread_across_methods_in_powers_of_ten": 4.5, "in_ωB97M-V": {"set_by": "the products' parting", "ΔH_kJ_per_mol": 154, "log10_of_the_prefactor_of_exp(−ΔH/RT)_per_s": 19.7}}, "300 °C": {"log10_of_the_rate_per_s": {"ωB97M-V": 5.7, "PBE0-D3(BJ)": 5.7, "r²SCAN-D4": 5.3, "ωB97M(2)": 2.0, "CCSD(T)": 3.4}, "spread_across_methods_in_powers_of_ten": 3.7, "in_ωB97M-V": {"set_by": "the products' parting", "ΔH_kJ_per_mol": 153, "log10_of_the_prefactor_of_exp(−ΔH/RT)_per_s": 19.6}}, "400 °C": {"log10_of_the_rate_per_s": {"ωB97M-V": 7.8, "PBE0-D3(BJ)": 7.9, "r²SCAN-D4": 7.5, "ωB97M(2)": 4.7, "CCSD(T)": 5.9}, "spread_across_methods_in_powers_of_ten": 3.2, "in_ωB97M-V": {"set_by": "the products' parting", "ΔH_kJ_per_mol": 152, "log10_of_the_prefactor_of_exp(−ΔH/RT)_per_s": 19.6}}}, "species": [{"species": "[Rh(CO)4]2", "name": "tetracarbonylrhodium dimer", "formula": "C8O8Rh2", "spin": "singlet", "spins_tried": ["singlet", "triplet"], "starts_relaxed": {"by the learned potential": 54, "by DFT, until clearly higher": 8}, "in_PBE0-D3(BJ)": {"bonds_to_the_centre": [{"ligand": "CO", "count": 4, "distances_Å": {"Rh–C": 1.937}, "bond_order": 0.68, "relaxed_force_constant_N_per_m": 195, "ligand's_intrinsic_charge_e": -0.13}, {"ligand": "CO", "count": 4, "distances_Å": {"Rh–C": 1.913}, "bond_order": 0.73, "relaxed_force_constant_N_per_m": 255, "ligand's_intrinsic_charge_e": -0.13}], "angles_degrees": {"C–Rh–C": [95, 123, 157]}, "distance_between_the_centres_Å": 2.815, "bond_order_between_the_centres": 0.16, "centre's_charge_e": {"intrinsic": 0.53, "Bader": 0.45}, "dipole_moment_D": 0.0, "highest_filled_level_eV": -6.53, "orbital_gap_eV": 4.27, "zero_point_energy_kJ_per_mol": 172.0, "entropy_at_298_K_J_per_mol_K": 634, "strongest_harmonic_infrared_bands_[cm⁻¹,km/mol]": [[440, 260], [536, 392], [2107, 287], [2138, 4202], [2153, 1165]], "atoms_Å": "Rh 0.000 0.000 0.000; C -0.130 -1.622 -1.052; O -0.222 -2.587 -1.640; C -0.677 0.158 1.808; O -1.084 0.217 2.865; C 1.822 -0.269 0.516; O 2.885 -0.486 0.854; C -1.493 0.866 -0.824; O -2.420 1.330 -1.290; Rh 1.238 2.246 -1.161; C 0.134 3.493 -2.150; O -0.483 4.243 -2.736; C 3.149 2.462 -0.927; O 4.266 2.619 -0.809; C 0.770 2.927 0.565; O 0.520 3.391 1.571; C 1.377 0.969 -2.578; O 1.490 0.258 -3.456"}}, {"species": "Rh(CO)4", "name": "tetracarbonylrhodium", "formula": "C4O4Rh", "spin": "doublet", "⟨S²⟩_in_ωB97M-V": 0.757, "starts_relaxed": {"by the learned potential": 16, "by DFT, until clearly higher": 1}, "in_PBE0-D3(BJ)": {"bonds_to_the_centre": [{"ligand": "CO", "count": 4, "distances_Å": {"Rh–C": 1.929}, "bond_order": 0.75, "relaxed_force_constant_N_per_m": 210, "ligand's_intrinsic_charge_e": -0.12}], "angles_degrees": {"C–Rh–C": [94, 149, 150]}, "centre's_charge_e": {"intrinsic": 0.47, "Bader": 0.48}, "centre's_intrinsic_spin_population": 0.17, "dipole_moment_D": 0.0, "highest_filled_level_eV": -5.67, "orbital_gap_eV": 2.13, "zero_point_energy_kJ_per_mol": 82.8, "entropy_at_298_K_J_per_mol_K": 416, "strongest_harmonic_infrared_bands_[cm⁻¹,km/mol]": [[397, 43], [431, 11], [477, 8], [506, 122], [2108, 3608]], "atoms_Å": "Rh 0.000 0.000 0.000; C 1.684 -0.920 -0.198; O 2.674 -1.448 -0.373; C -1.444 0.600 1.129; O -2.319 0.978 1.747; C -1.028 -1.431 -0.784; O -1.627 -2.302 -1.198; C 0.786 1.754 -0.157; O 1.269 2.781 -0.199"}}], "notes_on_the_results": {"doubts": ["ωB97M-V's reaction energy is 25 kJ/mol below CCSD(T)'s 189 (both electronic), so the main value is unsure.", "The reaction energy by ωB97M(2) lies 36 kJ/mol outside the range of ωB97M-V, PBE0-D3(BJ) and r²SCAN-D4. Either side may be wrong, as where one determinant describes a species badly."], "remarks": ["The dimer is held by a bond between its centres, with no bridge."]}, "run_times": ["search over shapes, conformers and spins, with the learned potential OrbMol-v2, 2 runs (9 to 18 atoms): 37 to 333 s each on 4 vCPUs (AMD EPYC).", "PBE0-D3(BJ) relaxations and vibrations, in the DFT code (18 atoms): 3,534 s on 32 vCPUs (AMD EPYC).", "single points in four functionals, with PBE0's charges and bond orders, in the DFT code (18 atoms): 262 s on 16 vCPUs (AMD EPYC).", "PBE0-D3(BJ) relaxations and vibrations, in the DFT code (9 atoms): 736 s on 4 vCPUs (AMD EPYC).", "single points in four functionals, with PBE0's charges and bond orders, in the DFT code (9 atoms): 99 s on 4 vCPUs (AMD EPYC).", "PBE0 single points without and with spin–orbit coupling, in the DFT code (18 atoms): 54 s on 8 vCPUs (AMD EPYC).", "CCSD(T) in a triple-zeta basis, and MP2 in a quadruple-zeta one, in the DFT code (18 atoms): 113 s on one H200.", "PBE0 single points without and with spin–orbit coupling, in the DFT code (9 atoms): 101 s on 4 vCPUs (AMD EPYC).", "CCSD(T) in a triple-zeta basis, and MP2 in a quadruple-zeta one, in the DFT code, in which at least one calculation stopped for want of memory (9 atoms): 169 s on 16 vCPUs (AMD EPYC).", "CCSD(T) in a triple-zeta basis, and MP2 in a quadruple-zeta one, in the DFT code (9 atoms): 561 s on 32 vCPUs (AMD EPYC)."]}